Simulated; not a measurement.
{"formula": "Ni6MnO8", "space_group": "Fm-3m", "property": "band gap", "method": {"name": "HSE06, without phonons or spin–orbit coupling", "program": "dft", "known_error": "In our tests on 44 magnetic insulators of 3d metals, HSE06 missed the measured gap, mostly an edge of absorption, by 0.7 eV on average, and was usually too wide."}, "notes": ["The least direct gap is taken within one spin.", "Excitations within a partly filled d shell can absorb light far below this gap.", "The remaining notes are on the crystal's structure and ground state.", "r²SCAN+U can choose the wrong magnetic order, or give one to a crystal that really has none."], "caution": "The crystal's structure or ground state is in some doubt; see the notes after the results.", "values": {"band_gap_eV": 3.41, "gap_type": "indirect", "valence_top_at": "L", "conduction_bottom_at": "X", "least_direct_gap_eV": 3.69, "least_direct_gap_at": "X", "sizes_of_the_largest_moments_within_atomic_spheres_μB": {"Mn": 2.68, "Ni": 1.69}}, "structure": {"cell": {"a": 8.333}, "sites": [["Ni", "24d", 0, 0.25, 0.25], ["Mn", "4a", 0, 0, 0], ["O", "8c", 0.25, 0.25, 0.25], ["O", "24e", 0.2287, 0, 0]], "relaxed_in": "r²SCAN+U (U = 2.4 eV on Ni and 1.7 eV on Mn)", "starting_structure": "a measured one from the Crystallography Open Database"}, "ground_state": {"method": "r²SCAN+U", "program": "dft", "energy_above_hull_meV_per_atom": 1, "band_gap_eV": 2.35, "magnetic_order": "ferrimagnetic"}, "notes_on_the_results": {"notes": ["Both edges belong to the majority spin.", "The remaining notes are on the crystal's structure and ground state.", "In its magnetic order, a distortion strains the crystal by up to 0.3%, which is averaged out in the structure that is given."]}, "run_times": {"this_property": ["HSE06 single point with band energies (15 atoms, 4×4×4 k-mesh, bands at 1 k-point, spin-polarised): 2.1 min on 16 vCPUs (AMD EPYC)."]}}